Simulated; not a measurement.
{"material": "amorphous SiO₂/largely crystalline HfO₂ with an oxide layer of 50% Al and 50% La", "family": "dipole layers between amorphous silica and largely crystalline hafnia", "design": {"dopant": "Al", "codopant": "La", "share": 50}, "added_cations_1e14_per_cm2": {"Al": 3.63, "La": 3.63}, "method": "Learned potentials made this structure. NEP89 quenched the two films, and PET-MAD relaxed them, and then, with every mass set to 25 u, melted the middle of the stack at 5000 K, held it at 3200 K for 4.5 ps, cooled it to 1400 K in 9 ps and then to 100 K, and relaxed it. r²SCAN at 500 eV (PAW, Γ point, dipole correction) then relaxed it for up to 12 steps, towards 0.12 eV/Å. Atoms tagged 0 stayed where the potentials put them, and those tagged 2 moved as one body. The undoped stacks' and crystalline oxides' values were calculated beforehand in the DFT code, with the same PAW files. A threshold shift is the vacuum step of a blank, which is the same stack with a layer of HfO₂, less this stack's.", "check_against_measurements": "This method missed its check: for six elements, differences between mean shifts were 0.32 V off, where 0.25 was allowed and predicting no change gives 0.44. That supports a large change's direction, and not its size. The other quantities are unchecked. Measured with Al alone, in other stacks: +40 mV for each 10¹⁴/cm² (Suarez-Segovia et al., IEEE Electron Device Letters), and +0.12 V for 0.56 nm of its oxide (Zheng et al., IEEE Transactions on Electron Devices, 2022).", "limits": "There is no silicon channel, gate metal or fixed charge, and the layer was put at the interface by hand. The potentials have no explicit long-range electrostatics. PET-MAD's energies favour large dipoles more than r²SCAN's do, so it probably exaggerates differences between layers. The slab's free faces can set its gap. The melt's height is fixed by an assumed volume for each oxide, which the added thickness mostly repeats.", "note": "This is one small glass. Its step scatters from glass to glass by 0.6 to 1.2 V, depending on the layer, so only the mean of many is a prediction. A state's shares are as the DFT code divides it among the atoms, and another division would give other shares.", "zero_of_the_shifts": "The blank only adds HfO₂ to HfO₂, which should shift nothing, yet its vacuum step lies 0.26 ± 0.05 V from that of the stack with no layer, for an unknown cause. So the zero of these shifts is unsure by about that much, and those from the blank were mostly more negative than the measured ones.", "threshold_shift_of_all_cells_V": {"mean": -0.405, "standard_error": 0.08, "cells": 128, "mean_from_the_stack_with_no_layer": -0.14}, "r2SCAN": {"vacuum_step_hafnia_less_silica_eV": -1.278, "slab_gap_eV": 3.881, "highest_filled_state_shares": {"O": 0.96, "Si": 0.04, "Hf": 0.0, "La": 0.0, "Al": 0.0}, "lowest_empty_state_shares": {"O": 0.35, "Si": 0.0, "Hf": 0.43, "La": 0.22, "Al": 0.0}, "threshold_shift_V": 0.394, "largest_force_left_eV_per_angstrom": 0.115, "dopants": {"Al": {"effective_coordination_number": 3.95, "oxygen_bond_angstrom": 1.754, "share_of_its_oxygens_on_Si": 0.47, "share_of_its_oxygens_on_Hf": 0.47}, "La": {"effective_coordination_number": 5.01, "oxygen_bond_angstrom": 2.427, "share_of_its_oxygens_on_Si": 0.43, "share_of_its_oxygens_on_Hf": 0.57}}, "Si_O_Si_bridges": 41, "oxygens_on_one_Si": 14, "O_O_bonds": 0}, "structure_from_the_learned_potentials": {"cell_angstrom": [10.5, 10.5, 29.0], "elements": "O Si O O O O Si O O O Si O O Si O O Si Si Si O O Si O O O Si Si O Si O O O Si O O Si Si O O Si O Si O Si O O O O Si Si O O Si O O Si O O Si O O O O O O O Si O O O Si O O O Hf O O O O O Hf O O Hf O O Hf O O O Hf O O O Hf O O O Hf O Hf O O O O O O O O O O O Hf O O Hf Hf Hf O O Hf O O Hf Hf Hf Hf Hf Hf Hf O O O Hf Hf Hf O O O O O O Hf O O La O O O O O La O La La Al O Al O O O O Al Al", "tags": "01001000101100110111010010110011010010011000100000010010000101110110111111221222111211221221211221211122211212222211212222212122211111112111121211111111111111111111", "positions_angstrom": [[7.891, 5.193, 6.323], [9.239, 1.817, 10.357], [6.822, 0.282, 8.053], [1.609, 0.13, 8.003], [1.712, 1.853, 10.285], [0.536, 1.276, 5.882], [8.693, 3.921, 6.987], [8.406, 7.182, 8.024], [3.687, 9.203, 12.278], [0.491, 7.145, 7.916], [8.784, 4.704, 10.106], [7.726, 1.851, 9.851], [2.058, 3.404, 5.373], [9.74, 7.282, 8.963], [10.029, 5.942, 10.046], [7.308, 9.257, 9.929], [4.563, 2.6, 8.262], [8.64, 9.394, 10.892], [1.23, 5.82, 10.85], [7.459, 5.536, 10.612], [5.439, 8.671, 7.756], [1.307, 1.698, 16.144], [3.94, 5.146, 5.234], [1.858, 6.798, 5.644], [2.31, 6.659, 9.929], [4.308, 0.776, 5.933], [5.953, 6.221, 10.987], [2.853, 5.318, 16.657], [6.03, 9.64, 8.907], [7.02, 7.79, 5.85], [5.927, 10.367, 12.378], [9.732, 9.492, 15.627], [7.302, 1.797, 8.319], [9.736, 8.548, 9.95], [4.41, 7.724, 5.488], [0.564, 7.515, 6.32], [6.565, 3.176, 14.687], [9.622, 7.086, 5.692], [4.414, 2.258, 5.184], [2.795, 3.173, 10.485], [8.42, 8.851, 12.365], [1.221, 1.483, 8.806], [6.127, 2.892, 8.359], [3.434, 6.524, 5.97], [3.168, 6.016, 20.168], [3.928, 3.719, 7.307], [5.436, 10.142, 5.576], [4.317, 1.161, 7.525], [8.194, 6.815, 6.444], [3.628, 3.622, 5.718], [8.135, 2.38, 7.035], [3.35, 2.929, 12.031], [0.884, 2.815, 6.302], [3.536, 6.479, 7.58], [10.093, 1.495, 9.024], [1.424, 10.497, 6.381], [8.848, 4.271, 8.548], [2.868, 0.084, 5.645], [5.616, 8.594, 6.139], [1.459, 4.248, 10.836], [0.703, 9.109, 6.063], [7.524, 1.884, 15.08], [3.53, 4.486, 9.642], [4.857, 9.724, 10.008], [10.112, 3.799, 6.214], [3.969, 2.231, 9.694], [3.606, 5.997, 9.131], [1.507, 2.741, 7.818], [5.102, 6.458, 9.624], [3.302, 4.878, 13.994], [5.15, 9.225, 11.539], [5.833, 7.715, 11.698], [8.776, 6.877, 15.334], [5.246, 5.569, 18.086], [10.107, 0.624, 22.286], [8.36, 10.008, 21.999], [0.83, 3.89, 19.072], [6.608, 9.686, 23.811], [8.358, 7.284, 21.807], [8.355, 2.034, 21.8], [1.239, 5.694, 19.608], [2.973, 0.685, 20.15], [0.515, 4.859, 14.925], [4.856, 8.538, 23.388], [9.951, 6.201, 20.242], [5.176, 5.299, 12.04], [1.356, 8.54, 23.392], [1.356, 4.761, 22.002], [8.43, 1.15, 17.726], [4.856, 10.009, 21.997], [8.356, 3.285, 23.386], [1.288, 1.262, 17.738], [8.357, 4.759, 22.0], [8.156, 6.47, 17.97], [7.249, 4.625, 18.435], [3.108, 1.993, 23.756], [3.111, 7.244, 23.764], [6.456, 8.341, 19.46], [6.607, 5.873, 22.291], [8.427, 3.516, 19.478], [1.544, 2.147, 19.525], [2.487, 2.833, 15.897], [4.854, 4.761, 22.001], [6.603, 7.245, 23.759], [6.606, 1.993, 23.754], [5.861, 3.076, 18.548], [1.12, 6.56, 12.23], [4.853, 7.285, 21.804], [3.973, 8.11, 18.179], [4.854, 2.034, 21.8], [10.103, 1.992, 23.759], [1.356, 10.01, 21.999], [3.106, 0.624, 22.285], [1.353, 7.287, 21.81], [3.349, 2.93, 18.863], [8.211, 7.457, 19.741], [8.358, 8.537, 23.39], [8.407, 1.597, 19.601], [3.105, 9.686, 23.812], [1.353, 2.037, 21.802], [4.855, 3.285, 23.386], [10.108, 9.684, 23.815], [10.104, 7.242, 23.768], [2.652, 7.391, 16.734], [10.106, 5.875, 22.294], [4.302, 3.964, 17.368], [1.355, 3.288, 23.388], [6.608, 0.622, 22.284], [3.105, 5.876, 22.292], [8.717, 8.209, 16.777], [10.296, 0.874, 20.096], [5.448, 2.79, 13.562], [6.63, 0.833, 20.172], [9.111, 5.015, 15.184], [4.974, 6.996, 19.552], [4.829, 1.508, 19.453], [6.606, 4.434, 23.814], [6.741, 5.853, 20.149], [10.326, 2.208, 15.768], [4.187, 7.932, 15.551], [7.602, 4.287, 14.102], [10.106, 4.433, 23.816], [5.1, 9.4, 16.654], [3.104, 4.434, 23.816], [5.622, 3.688, 15.919], [3.044, 7.195, 13.29], [4.742, 0.401, 17.894], [1.222, 7.04, 18.23], [1.701, 0.494, 15.063], [8.4, 3.947, 16.753], [7.019, 9.016, 16.312], [1.133, 9.354, 19.165], [9.306, 3.398, 10.947], [7.513, 10.072, 14.053], [3.835, 0.842, 13.422], [8.709, 2.181, 16.402], [9.254, 0.443, 11.239], [0.964, 9.433, 15.506], [1.604, 7.884, 14.957], [9.37, 8.757, 18.698], [5.129, 0.015, 15.034], [1.763, 9.247, 17.072], [2.144, 4.455, 15.236], [4.374, 4.037, 12.894]]}, "structure_after_r2SCAN": {"cell_angstrom": [10.5, 10.5, 29.0], "elements": "O Si O O O O Si O O O Si O O Si O O Si Si Si O O Si O O O Si Si O Si O O O Si O O Si Si O O Si O Si O Si O O O O Si Si O O Si O O Si O O Si O O O O O O O Si O O O Si O O O Hf O O O O O Hf O O Hf O O Hf O O O Hf O O O Hf O O O Hf O Hf O O O O O O O O O O O Hf O O Hf Hf Hf O O Hf O O Hf Hf Hf Hf Hf Hf Hf O O O Hf Hf Hf O O O O O O Hf O O La O O O O O La O La La Al O Al O O O O Al Al", "tags": "01001000101100110111010010110011010010011000100000010010000101110110111111221222111211221221211221211122211212222211212222212122211111112111121211111111111111111111", "positions_angstrom": [[7.891, 5.193, 6.323], [9.237, 1.809, 10.366], [6.822, 0.282, 8.053], [1.609, 0.13, 8.003], [1.738, 1.852, 10.276], [0.536, 1.276, 5.882], [8.693, 3.921, 6.987], [8.406, 7.182, 8.024], [3.794, 9.208, 12.355], [0.491, 7.145, 7.916], [8.83, 4.703, 10.1], [7.728, 1.858, 9.85], [2.058, 3.404, 5.373], [9.74, 7.282, 8.963], [10.073, 5.935, 10.04], [7.327, 9.247, 9.913], [4.563, 2.6, 8.262], [8.66, 9.38, 10.87], [1.276, 5.798, 10.846], [7.528, 5.572, 10.581], [5.439, 8.671, 7.756], [1.593, 1.545, 16.109], [3.94, 5.146, 5.234], [1.858, 6.798, 5.644], [2.366, 6.634, 9.934], [4.308, 0.776, 5.933], [6.016, 6.219, 10.937], [3.122, 5.149, 16.663], [6.03, 9.64, 8.907], [7.02, 7.79, 5.85], [6.057, 10.332, 12.388], [9.981, 9.39, 15.605], [7.302, 1.797, 8.319], [9.761, 8.556, 9.928], [4.41, 7.724, 5.488], [0.564, 7.515, 6.32], [6.838, 3.12, 14.61], [9.622, 7.086, 5.692], [4.414, 2.258, 5.184], [2.845, 3.145, 10.512], [8.484, 8.771, 12.322], [1.221, 1.483, 8.806], [6.127, 2.892, 8.359], [3.434, 6.524, 5.97], [3.498, 5.888, 20.149], [3.928, 3.719, 7.307], [5.436, 10.142, 5.576], [4.317, 1.161, 7.525], [8.194, 6.815, 6.444], [3.628, 3.622, 5.718], [8.135, 2.38, 7.035], [3.446, 2.904, 12.048], [0.884, 2.815, 6.302], [3.536, 6.479, 7.58], [10.096, 1.483, 9.036], [1.424, 10.497, 6.381], [8.848, 4.271, 8.548], [2.868, 0.084, 5.645], [5.616, 8.594, 6.139], [1.509, 4.228, 10.838], [0.703, 9.109, 6.063], [7.803, 1.827, 15.004], [3.596, 4.465, 9.662], [4.884, 9.722, 10.035], [10.112, 3.799, 6.214], [3.996, 2.206, 9.696], [3.649, 5.97, 9.121], [1.507, 2.741, 7.818], [5.153, 6.448, 9.58], [3.58, 4.823, 14.009], [5.227, 9.225, 11.56], [5.86, 7.695, 11.673], [9.165, 6.739, 15.351], [5.572, 5.448, 18.049], [10.444, 0.507, 22.264], [8.697, 9.891, 21.977], [1.148, 3.731, 19.057], [6.945, 9.569, 23.788], [8.695, 7.168, 21.785], [8.692, 1.918, 21.777], [1.569, 5.528, 19.593], [3.311, 0.556, 20.133], [0.822, 4.672, 14.858], [5.194, 8.422, 23.366], [10.293, 6.082, 20.218], [5.271, 5.267, 11.975], [1.693, 8.423, 23.369], [1.693, 4.645, 21.979], [8.699, 1.069, 17.678], [5.193, 9.892, 21.974], [8.693, 3.169, 23.363], [1.619, 1.132, 17.701], [8.694, 4.643, 21.977], [8.465, 6.342, 17.944], [7.576, 4.495, 18.385], [3.445, 1.876, 23.733], [3.448, 7.128, 23.742], [6.78, 8.194, 19.421], [6.944, 5.756, 22.268], [8.75, 3.397, 19.438], [1.88, 1.999, 19.492], [2.789, 2.649, 15.787], [5.191, 4.644, 21.978], [6.94, 7.128, 23.736], [6.943, 1.877, 23.731], [6.182, 2.947, 18.499], [1.19, 6.524, 12.233], [5.19, 7.169, 21.782], [4.254, 7.956, 18.163], [5.191, 1.918, 21.777], [10.44, 1.875, 23.736], [1.693, 9.893, 21.976], [3.443, 0.507, 22.262], [1.69, 7.171, 21.787], [3.676, 2.798, 18.832], [8.539, 7.311, 19.718], [8.695, 8.421, 23.368], [8.739, 1.479, 19.564], [3.442, 9.569, 23.789], [1.69, 1.92, 21.779], [5.192, 3.169, 23.363], [10.445, 9.568, 23.792], [10.441, 7.126, 23.745], [2.929, 7.232, 16.707], [10.443, 5.759, 22.271], [4.629, 3.848, 17.348], [1.692, 3.171, 23.365], [6.945, 0.506, 22.261], [3.442, 5.759, 22.27], [8.999, 8.083, 16.758], [10.625, 0.745, 20.066], [5.69, 2.749, 13.5], [6.97, 0.721, 20.151], [9.427, 4.889, 15.089], [5.297, 6.86, 19.525], [5.169, 1.385, 19.43], [6.943, 4.317, 23.791], [7.066, 5.714, 20.123], [10.616, 2.048, 15.733], [4.436, 7.832, 15.513], [7.864, 4.231, 14.021], [10.443, 4.316, 23.793], [5.383, 9.242, 16.649], [3.442, 4.317, 23.793], [5.937, 3.602, 15.88], [3.196, 7.091, 13.222], [5.07, 0.234, 17.916], [1.545, 6.879, 18.23], [1.975, 0.316, 15.053], [8.719, 3.855, 16.683], [7.28, 8.829, 16.257], [1.463, 9.19, 19.17], [9.33, 3.39, 10.942], [7.712, 10.003, 14.056], [4.034, 0.809, 13.531], [8.993, 2.087, 16.346], [9.244, 0.432, 11.25], [1.211, 9.271, 15.502], [1.826, 7.703, 14.976], [9.685, 8.618, 18.676], [5.414, -0.066, 15.081], [2.032, 9.089, 17.057], [2.44, 4.305, 15.22], [4.567, 3.968, 12.848]]}, "run_times": ["melt and quench of 2 cells with the learned potential PET-MAD, 64 runs (164 atoms): 2,289 to 4,539 s each on 4 vCPUs (AMD EPYC, Intel Xeon).", "r²SCAN relaxation, 128 runs (164 atoms): 127 to 995 s each on 16 vCPUs (AMD EPYC, Intel Xeon).", "HSE06 single point, 4 runs (164 atoms): 463 to 758 s each on 16 vCPUs (AMD EPYC)."]}